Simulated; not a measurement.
{"formula": "SrCeAgSe3", "space_group": "Cmcm", "property": "relaxed structure and formation energy", "method": {"name": "r²SCAN+rVV10", "program": "dft", "known_error": "On compounds with a large volume per atom in our tests, it missed measured formation enthalpies by 0.06 eV per atom and volumes by 1.7% on average. Its competing phases and elements may have used any of our builds. Put on one zero, their energies agreed within 0.13 meV per atom in nine of ten, but about one magnetic run in fifty ended in another state."}, "notes": ["A learned potential took the relaxation's first steps, and DFT finished it. No distortion of lower symmetry was looked for, except any that an order of spins or orbitals brings, so the crystal may be unstable against one.", "The hull is built from a list of measured and predicted phases of these elements, in the same method. Most of those were relaxed by a learned potential and then loosely by DFT, which in a few left the potential's cell as it was.", "In our tests the cohesive energies of 22 transition metals missed by 0.4 eV per atom on average, and a compound carries its elements' errors in proportion.", "A label such as Se1 counts that element's sites, in the structure's order.", "Our list of phases has no other structure of this formula, so none was compared.", "r²SCAN leaves the 4f electron of trivalent Ce at the Fermi level, which can make an insulator a metal. A partly filled 4f shell has several states in r²SCAN, and a calculation can end in one that is up to 0.1 eV per atom above the lowest.", "Its gap is called direct or indirect in the zone of the magnetic cell, which is twice as large as the crystal's primitive cell and folds its bands.", "r²SCAN+rVV10 can choose the wrong magnetic order, or give one to a crystal that really has none.", "The moment on Ce is the spin alone, without the orbital moment, which opposes the spin and is usually larger."], "caution": "Some of these results are doubtful; see the notes after them.", "values": {"formation_energy_eV_per_atom": -1.754, "energy_above_hull_meV_per_atom": 5, "cohesive_energy_eV_per_atom": 4.68, "band_gap_eV": 0.97, "gap_is_direct": false, "least_direct_gap_eV": 0.98, "density_g_per_cm3": 5.92, "volume_Å3_per_atom": 26.78, "magnetic_order": "antiferromagnetic", "kind_of_order_is_decided_in_this_method": false, "net_moment_μB_per_formula_unit": 0.0, "dimensions_of_bonding": 3, "is_polar": false, "nearest_neighbours_Å": {"Ag–Se": 2.62, "Ce–Se": 3.0, "Sr–Se": 3.1}, "neighbours": {"Ag": "4 Se (2 at 2.62 and 2 at 2.66 Å) and 4 Ce at 3.49 Å [AgSe₄ tetrahedron, angles 102 to 112°]", "Sr": "8 Se (2 at 3.10, 4 at 3.26 and 2 at 3.76 Å) and 2 Ag at 3.71 Å", "Ce": "6 Se (4 at 3.00 and 2 at 3.01 Å) and 4 Ag at 3.49 Å [CeSe₆ octahedron, angles 87 to 93°]", "Se1": "2 Ag at 2.66 Å (107° apart), 2 Ce at 3.01 Å and 2 Sr at 3.10 Å", "Se2": "1 Ag at 2.62 Å, 2 Ce at 3.00 Å and 3 Sr (2 at 3.26 and 1 at 3.76 Å)"}, "lowest_mixture_of_other_formulas": [{"formula": "SrCe2Se4", "space_group": "I-42d", "share_of_atoms": 0.583, "formation_energy_eV_per_atom": -2.281, "structure_is_from": "the Materials Project"}, {"formula": "Ag2Se", "space_group": "P2_12_12_1", "share_of_atoms": 0.25, "formation_energy_eV_per_atom": -0.125, "structure_is_from": "the Materials Project"}, {"formula": "SrSe", "space_group": "Fm-3m", "share_of_atoms": 0.167, "formation_energy_eV_per_atom": -2.388, "structure_is_from": "the Materials Project"}], "energy_above_that_mixture_meV_per_atom": 5}, "structure": {"cell": {"a": 4.258, "b": 13.767, "c": 10.965}, "sites": [["Ag", "4c", 0, 0.4752, 0.25], ["Sr", "4c", 0, 0.7541, 0.25], ["Ce", "4a", 0, 0, 0], ["Se", "4c", 0, 0.0906, 0.25], ["Se", "8f", 0, 0.3558, 0.0643]], "relaxed_in": "r²SCAN+rVV10", "before_relaxation": {"source": "a calculated one from the Open Quantum Materials Database", "space_group": "Cmcm", "cell": {"a": 4.277, "b": 13.952, "c": 11.11}, "sites": [["Ag", "4c", 0, 0.474, 0.25], ["Sr", "4c", 0, 0.7546, 0.25], ["Ce", "4a", 0, 0, 0], ["Se", "4c", 0, 0.092, 0.25], ["Se", "8f", 0, 0.3547, 0.0652]]}}, "notes_on_the_results": {"notes": ["Through its 4 Se, Ag shares edges with 3 Sr and 4 Ce, and corners with 2 Ag (Ag–Se–Ag 107°) and 4 Sr. Through its 8 Se, Sr shares faces with 2 Sr, edges with 3 Ag, 4 Sr and 6 Ce, and corners with 4 Ag and 4 Ce. Through its 6 Se, Ce shares edges with 4 Ag, 6 Sr and 2 Ce, and corners with 4 Sr and 2 Ce (Ce–Se–Ce 131°).", "The formation energy is relative to fcc Ag, fcc Sr (ferromagnetic in r²SCAN+rVV10, unlike the real metal; the moments lower that metal by about 8 meV per Sr atom), fcc Ce and trigonal Se.", "The magnetic order is undecided, since the states that were compared may fill their orbitals differently.", "Beside the open 4f shell of trivalent Ce, the gap in r²SCAN+rVV10 usually opens at the 4f levels, and one of this size was typically a third of HSE06's in our tests."]}, "run_times": {"relaxation_and_ground_state": ["The learned potential PET-MAD, first guess at the structure, which DFT may not use (12 atoms): 7 s on 4 vCPUs (AMD EPYC).", "r²SCAN+rVV10 single point, 3 runs (12 atoms, 48 k-points, spin-polarised): from 56 s (light settings) to 1.9 min on 4 vCPUs (Intel Xeon), summing to 3.8 min.", "r²SCAN+rVV10 single point, 7 runs (spin-polarised): from 37 s (12 atoms, 48 k-points, light settings) to 79 s (24 atoms, 24 k-points, light settings) on 16 vCPUs (Intel Xeon), summing to 6.8 min.", "r²SCAN+rVV10 relaxation (12 atoms, 81 k-points, spin-polarised, 6 steps): 2.5 min on 16 vCPUs (Intel Xeon).", "r²SCAN+rVV10 single point (12 atoms, 48 k-points, light settings): 12 s on 4 vCPUs (Intel Xeon).", "r²SCAN+rVV10 single point, 4 runs (24 atoms, spin-polarised): from 16 s (24 k-points, light settings) to 52 s (60 k-points) on 16 vCPUs, summing to 2.2 min.", "r²SCAN+rVV10 relaxation (24 atoms, 36 k-points, spin-polarised, 4 steps): 49 s on 16 vCPUs (Intel Xeon).", "r²SCAN+rVV10 single point with band energies, 3 runs (24 atoms, 60 k-points, spin-polarised): from 86 s (bands at 20 k-points) to 2.4 min (bands at 99 k-points) on 16 vCPUs (Intel Xeon), summing to 5.5 min.", "Together these used 5.0 vCPU-hours."]}}